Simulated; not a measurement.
{"material": "amorphous Al₂Si₂O₇ on Ge", "family": "amorphous insulators on silicon, germanium and other cubic channels", "design": {"channel": "Ge", "host": "Al", "guest": "Si", "share": 0.5, "nitrogen": 0}, "what": "one cell of amorphous Al₂Si₂O₇", "formula": "Al22O77Si22", "method": "Quenched from the melt with the learned potential PET-MAD, which also gave the vibrations, and relaxed with its cell in r²SCAN (our DFT code). The gap with vibrations is from one snapshot, so its difference from the gap at rest is noisy. A gap is at Γ. It passes over one filled level for every 20 anions, and up to as many empty ones that are spread over fewer than ten atoms. The optical permittivity is from r²SCAN in VASP.", "check_against_measurements": {"summary": "This method failed its check, against internal photoemission from one group on 12 channels and photoemission from seven groups on silicon. Between channels, a change in the insulator's conduction edge over the channel's valence edge was 0.68 eV off (root mean square), where 0.5 was allowed and predicting no change gives 0.70. A change of insulator was 0.69 eV off for electrons, against 0.64, and 0.87 for holes, against 0.92. Without silica, both were about twice as far off as predicting no change. Against internal photoemission, the conduction edges of insulators other than silica lay 0.5 eV too low on silicon, on average, and 0.5 eV too high on germanium. Barriers for holes were 0.7 eV too high on average, and Al₂O₃'s and HfO₂'s on silicon 0.9 to 2.3 eV too high. Nine of the alloy channels weren't compared, SiGe among them. The channel's gap, which the barrier for electrons subtracts, is unchecked, as are the density, the permittivity and the bonds.", "properties": {}}, "caveats": ["By our own rule, a cell is partly crystallised if its cations' strongest Bragg peak is over half a perfect crystal's. Glassy ones have 0.15 to 0.4 of it, and some lie between.", "The hybrid's gaps of these glasses can miss those of real films by about 2 eV either way. Silica's is 9.9 eV against a measured 8.9 (Afanas'ev and Stesmans, 2000)."], "quench_ps": 13.8, "partly_crystallised": false, "density_g_cm3": 2.3, "optical_permittivity_zz": 2.213, "gap_ev": {"r2scan": 5.0, "hse06": 6.114, "dielectric_dependent_pbe0": 8.943, "dielectric_dependent_pbe0_with_vibrations": 8.568}, "cations": {"Al": {"anions_around": 4.136, "median_bond_angstrom": 1.784}, "Si": {"anions_around": 4.0, "median_bond_angstrom": 1.619}}, "largest_force_left_ev_angstrom": 0.023, "structure_from_learned_potential": {"lattice_angstrom": [[12.064, 0.0, 0.0], [0.0, 12.064, 0.0], [0.0, 0.0, 12.064]], "sites_fractional": [["Al", 0.1233, 0.6887, 0.6663], ["Si", 0.7502, 0.2044, 0.6733], ["O", 0.7933, 0.378, 0.935], ["Al", 0.1111, 0.9117, 0.5949], ["O", 0.7039, 0.1139, 0.3345], ["O", 0.1656, 0.9319, 0.9525], ["O", 0.8296, 0.9307, 0.699], ["Si", 0.1667, 0.3867, 0.3566], ["Si", 0.1885, 0.8094, 0.0064], ["O", 0.9232, 0.9476, 0.2801], ["Si", 0.5663, 0.0255, 0.6111], ["O", 0.5492, 0.6743, 0.1881], ["Al", 0.8977, 0.8831, 0.4037], ["O", 0.6078, 0.91, 0.6668], ["O", 0.4046, 0.5551, 0.0742], ["O", 0.3097, 0.1257, 0.2104], ["Al", 0.04, 0.4772, 0.5778], ["O", 0.2025, 0.2159, 0.0178], ["O", 0.7113, 0.6197, 0.4866], ["Si", 0.9269, 0.0345, 0.1806], ["O", 0.8058, 0.0607, 0.1285], ["O", 0.1037, 0.8307, 0.7177], ["O", 0.2438, 0.9152, 0.3047], ["O", 0.0449, 0.1165, 0.906], ["O", 0.5709, 0.4454, 0.1729], ["Si", 0.5511, 0.5741, 0.8283], ["O", 0.1742, 0.7778, 0.5399], ["O", 0.216, 0.556, 0.8959], ["Al", 0.3576, 0.2097, 0.3315], ["O", 0.9862, 0.1489, 0.2133], ["O", 0.2176, 0.5109, 0.3524], ["Al", 0.074, 0.5928, 0.9089], ["Al", 0.9208, 0.0275, 0.7479], ["O", 0.3706, 0.0649, 0.3885], ["O", 0.1733, 0.8115, 0.1367], ["Al", 0.6744, 0.6431, 0.6182], ["O", 0.5921, 0.6785, 0.9049], ["O", 0.114, 0.3122, 0.8393], ["Si", 0.6263, 0.7998, 0.9556], ["Si", 0.1166, 0.1291, 0.5973], ["O", 0.4242, 0.5269, 0.2929], ["O", 0.8799, 0.3787, 0.1611], ["O", 0.4393, 0.062, 0.6224], ["Al", 0.3518, 0.9971, 0.5292], ["O", 0.8409, 0.5425, 0.3328], ["Al", 0.8258, 0.4116, 0.2902], ["O", 0.1863, 0.2257, 0.6576], ["Si", 0.1915, 0.3382, 0.7321], ["O", 0.6929, 0.8677, 0.8614], ["O", 0.1425, 0.4546, 0.6801], ["O", 0.6964, 0.7994, 0.0678], ["O", 0.9252, 0.3971, 0.599], ["O", 0.7839, 0.2292, 0.5428], ["Si", 0.2002, 0.7906, 0.2648], ["O", 0.2658, 0.6497, 0.6823], ["Al", 0.6793, 0.0707, 0.1859], ["O", 0.6459, 0.1207, 0.6599], ["O", 0.966, 0.9303, 0.8653], ["O", 0.0471, 0.6205, 0.5568], ["Al", 0.2906, 0.5283, 0.7651], ["Al", 0.3378, 0.6136, 0.9648], ["Al", 0.7554, 0.2332, 0.4031], ["Si", 0.4874, 0.5575, 0.1782], ["O", 0.5742, 0.5846, 0.6974], ["Si", 0.5825, 0.3317, 0.2413], ["Al", 0.3149, 0.7322, 0.5599], ["O", 0.5117, 0.8683, 0.9895], ["O", 0.9992, 0.9795, 0.0797], ["O", 0.6895, 0.3459, 0.3261], ["O", 0.9814, 0.5217, 0.9832], ["O", 0.7722, 0.9312, 0.4509], ["O", 0.0758, 0.3936, 0.458], ["O", 0.4276, 0.9452, 0.1867], ["O", 0.6347, 0.2347, 0.1533], ["O", 0.8984, 0.7322, 0.4256], ["O", 0.0279, 0.6524, 0.7804], ["O", 0.008, 0.8833, 0.4982], ["O", 0.8533, 0.153, 0.7399], ["O", 0.7362, 0.7367, 0.3018], ["O", 0.0306, 0.1765, 0.5107], ["Si", 0.7194, 0.864, 0.7283], ["O", 0.6016, 0.4579, 0.8716], ["Si", 0.7937, 0.654, 0.3866], ["Si", 0.046, 0.9934, 0.9587], ["Si", 0.684, 0.3509, 0.8676], ["O", 0.5724, 0.0661, 0.0708], ["O", 0.3589, 0.6263, 0.4764], ["Si", 0.3365, 0.0024, 0.2692], ["Si", 0.3249, 0.5917, 0.3538], ["O", 0.2602, 0.2944, 0.3854], ["O", 0.621, 0.2445, 0.9293], ["O", 0.1036, 0.3551, 0.2445], ["O", 0.3134, 0.3837, 0.7593], ["O", 0.4151, 0.5757, 0.8418], ["O", 0.3762, 0.8585, 0.5441], ["O", 0.0941, 0.7475, 0.3269], ["O", 0.4383, 0.2466, 0.0565], ["O", 0.2049, 0.0284, 0.5537], ["Al", 0.9994, 0.2849, 0.1791], ["Al", 0.3221, 0.1617, 0.0629], ["O", 0.7434, 0.7382, 0.6931], ["O", 0.5765, 0.0094, 0.4743], ["Si", 0.6733, 0.9861, 0.3871], ["O", 0.8828, 0.2995, 0.369], ["Al", 0.0459, 0.7356, 0.4603], ["O", 0.0486, 0.0371, 0.6738], ["Al", 0.0213, 0.7955, 0.8291], ["Al", 0.6489, 0.7772, 0.2011], ["Si", 0.0951, 0.2366, 0.946], ["Al", 0.9048, 0.4092, 0.0156], ["O", 0.4832, 0.2726, 0.3046], ["O", 0.7053, 0.3128, 0.7404], ["O", 0.3682, 0.0396, 0.0012], ["O", 0.0805, 0.7407, 0.955], ["O", 0.641, 0.9375, 0.261], ["Al", 0.9556, 0.2993, 0.4986], ["O", 0.3004, 0.7033, 0.2801], ["O", 0.0043, 0.2947, 0.0267], ["Si", 0.465, 0.9713, 0.057], ["Si", 0.5614, 0.2058, 0.0393], ["O", 0.3013, 0.7524, 0.9718]]}, "structure_after_r2scan": {"lattice_angstrom": [[12.344, 0.062, 0.07], [0.062, 11.744, 0.14], [0.07, 0.14, 12.172]], "sites_fractional": [["Al", 0.1222, 0.6828, 0.6645], ["Si", 0.737, 0.2021, 0.6762], ["O", 0.7958, 0.3785, 0.9337], ["Al", 0.1084, 0.9115, 0.5878], ["O", 0.7003, 0.1163, 0.3367], ["O", 0.1602, 0.9408, 0.9502], ["O", 0.827, 0.9274, 0.6986], ["Si", 0.1667, 0.3876, 0.344], ["Si", 0.1868, 0.8164, 0.0061], ["O", 0.9166, 0.9381, 0.2697], ["Si", 0.5671, 0.0161, 0.6194], ["O", 0.5495, 0.6821, 0.189], ["Al", 0.898, 0.8851, 0.3998], ["O", 0.6118, 0.8942, 0.6699], ["O", 0.407, 0.562, 0.0779], ["O", 0.3172, 0.13, 0.2125], ["Al", 0.0331, 0.4764, 0.5699], ["O", 0.2016, 0.2106, 0.0199], ["O", 0.7301, 0.6156, 0.5041], ["Si", 0.9186, 0.0317, 0.1727], ["O", 0.7986, 0.0652, 0.1297], ["O", 0.1011, 0.8299, 0.7114], ["O", 0.2399, 0.9211, 0.3021], ["O", 0.0457, 0.1249, 0.8989], ["O", 0.5708, 0.4499, 0.1711], ["Si", 0.5559, 0.5772, 0.8369], ["O", 0.1714, 0.7764, 0.5366], ["O", 0.2252, 0.559, 0.9002], ["Al", 0.3604, 0.2131, 0.3323], ["O", 0.9819, 0.1432, 0.208], ["O", 0.2182, 0.511, 0.3203], ["Al", 0.083, 0.59, 0.912], ["Al", 0.917, 0.0273, 0.7374], ["O", 0.3723, 0.0638, 0.3914], ["O", 0.1686, 0.8192, 0.1351], ["Al", 0.6881, 0.6373, 0.6329], ["O", 0.5977, 0.6778, 0.9148], ["O", 0.1254, 0.3239, 0.844], ["Si", 0.6311, 0.801, 0.9651], ["Si", 0.1203, 0.1313, 0.5942], ["O", 0.4276, 0.5305, 0.294], ["O", 0.8812, 0.3781, 0.1583], ["O", 0.4406, 0.0481, 0.6277], ["Al", 0.3537, 0.9933, 0.5322], ["O", 0.8411, 0.5386, 0.335], ["Al", 0.8245, 0.4086, 0.2855], ["O", 0.1835, 0.2255, 0.6618], ["Si", 0.1895, 0.3451, 0.7276], ["O", 0.694, 0.871, 0.8679], ["O", 0.1288, 0.4522, 0.6702], ["O", 0.7, 0.8012, 0.0757], ["O", 0.9247, 0.388, 0.5812], ["O", 0.7493, 0.2298, 0.5456], ["Si", 0.2003, 0.7946, 0.2609], ["O", 0.265, 0.649, 0.6812], ["Al", 0.6758, 0.0729, 0.1911], ["O", 0.6379, 0.1107, 0.68], ["O", 0.9683, 0.9325, 0.8566], ["O", 0.0396, 0.624, 0.5583], ["Al", 0.304, 0.5369, 0.773], ["Al", 0.3413, 0.621, 0.9691], ["Al", 0.7482, 0.2358, 0.4079], ["Si", 0.4889, 0.5641, 0.1792], ["O", 0.5803, 0.5868, 0.7066], ["Si", 0.5819, 0.3349, 0.2434], ["Al", 0.308, 0.7262, 0.5529], ["O", 0.5155, 0.8647, 0.9986], ["O", 0.9842, 0.9799, 0.0669], ["O", 0.6891, 0.3488, 0.3218], ["O", 0.9852, 0.5226, 0.983], ["O", 0.7768, 0.9341, 0.4515], ["O", 0.0767, 0.4049, 0.4436], ["O", 0.4295, 0.94, 0.1962], ["O", 0.6271, 0.2342, 0.1568], ["O", 0.9022, 0.7314, 0.4178], ["O", 0.0364, 0.6479, 0.784], ["O", 0.0084, 0.887, 0.4901], ["O", 0.847, 0.1539, 0.7312], ["O", 0.7257, 0.7309, 0.3157], ["O", 0.0472, 0.1799, 0.4975], ["Si", 0.7225, 0.8581, 0.737], ["O", 0.6015, 0.4561, 0.8823], ["Si", 0.7972, 0.651, 0.3934], ["Si", 0.04, 0.998, 0.9509], ["Si", 0.686, 0.3492, 0.8733], ["O", 0.5685, 0.0634, 0.0786], ["O", 0.3358, 0.6144, 0.4697], ["Si", 0.3391, 0.0024, 0.2735], ["Si", 0.3207, 0.5914, 0.3428], ["O", 0.259, 0.296, 0.3812], ["O", 0.627, 0.2402, 0.9375], ["O", 0.1014, 0.3463, 0.24], ["O", 0.3093, 0.3927, 0.7468], ["O", 0.4214, 0.5829, 0.848], ["O", 0.3752, 0.8502, 0.5335], ["O", 0.1011, 0.7433, 0.3266], ["O", 0.4371, 0.2483, 0.0512], ["O", 0.2084, 0.0269, 0.5575], ["Al", 0.9993, 0.2819, 0.1732], ["Al", 0.323, 0.1621, 0.0639], ["O", 0.7538, 0.7272, 0.7136], ["O", 0.5823, 0.0077, 0.4835], ["Si", 0.6744, 0.9861, 0.3928], ["O", 0.8769, 0.2924, 0.3689], ["Al", 0.0463, 0.7369, 0.4565], ["O", 0.0427, 0.0396, 0.6631], ["Al", 0.0265, 0.7946, 0.8271], ["Al", 0.651, 0.7801, 0.2093], ["Si", 0.1001, 0.2401, 0.9456], ["Al", 0.9051, 0.4097, 0.0124], ["O", 0.4841, 0.2767, 0.3092], ["O", 0.6995, 0.3132, 0.7464], ["O", 0.3679, 0.0336, 0.0108], ["O", 0.0863, 0.7422, 0.9535], ["O", 0.6406, 0.9368, 0.2688], ["Al", 0.9692, 0.3014, 0.4782], ["O", 0.3037, 0.7095, 0.2707], ["O", 0.0074, 0.2959, 0.0244], ["Si", 0.4654, 0.9667, 0.0664], ["Si", 0.5584, 0.2052, 0.043], ["O", 0.3005, 0.7618, 0.9746]]}, "run_times": ["r²SCAN and HSE06 on the channel's crystal in our DFT code (8 atoms): 44 s on 16 vCPUs (Intel Xeon).", "melt, quench and vibrations of the glass with PET-MAD, 6 runs (121 atoms): 1,973 to 2,787 s each on 4 vCPUs (AMD EPYC).", "r²SCAN relaxation of the glass in our DFT code, 6 runs (121 atoms): 88 to 274 s each on 16 vCPUs (AMD EPYC).", "levels of the glass in our DFT code, once with HSE06 and twice with dielectric-dependent PBE0, 6 runs (121 atoms): 221 to 248 s each on 16 vCPUs (AMD EPYC).", "melt and quench of the insulator on the channel with PET-MAD, 10 runs (247 atoms): 1,041 to 1,520 s each on 16 vCPUs (AMD EPYC, Intel Xeon).", "r²SCAN relaxation of the stack in our DFT code, 10 runs (247 atoms): 175 to 383 s each on 16 vCPUs (AMD EPYC, Intel Xeon)."]}